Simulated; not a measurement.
{"formula": "DyBi2O4Br", "space_group": "P4/mmm", "property": "lattice thermal conductivity", "of": {"temperature_K": 600}, "method": {"name": "the phonons' Boltzmann equation with three-phonon, four-phonon and isotope scattering, and wave-like tunnelling between branches, on forces from r²SCAN", "program": "Our DFT code, phono3py 4.13 and FourPhonon 1.3, with our own scripts for the force constants", "known_error": "In our test of r²SCAN near 300 K on 7 crystals with such strongly damped phonons, it was typically a factor of 1.4 from the measured value, and mostly too low."}, "notes": ["The conductivity is a mean over directions, for the perfect lattice as it is at 0 K, whether or not that survives to this temperature.", "The force constants were fitted to the forces in 90 randomly displaced supercells, with Born charges found by perturbation theory in our DFT code with r²SCAN.", "The strongest bonds set the cubic forces' share, which says little of a loosely held atom.", "The carriers' medians are weighted by the heat that each mode carries, and that of the free path needn't be the product of the other two. These medians follow whichever modes still carry the heat, so more scattering can raise them.", "The carriers' speed along a direction is only its part that way, and the figures that name no direction are of the mean.", "Branches are counted from the lowest at each wavevector.", "The phonons' mesh has 1,125 wavevectors, and a listed mode's share of the heat is that of all its equivalent wavevectors together. The modes nearest Γ also stand for the longer waves that the mesh misses, so their shares, and those of the lowest frequencies, depend on the mesh. The four-phonon rates are sampled at random, so the lifetime and share of a mode that is scattered mostly that way can be far off.", "Tunnelling between branches is in the conductivity, and is left out of the shares of the heat and of the medians.", "The 4f levels of Dy, which scatter phonons and hold heat in a real crystal, are left out.", "Wavevectors q are in the reciprocal axes of the conventional cell.", "The vibrations are calculated without spin–orbit coupling, which can shift them with such heavy atoms.", "Our tests of these vibrations against measurement had no crystal with a partly filled 4f shell in the core.", "The remaining notes are on the crystal's structure and ground state.", "Dy is calculated as trivalent, with its 4f electrons held in the core, so their moment and levels are left out. Its PAW file is pslibrary's, regenerated with an added f projector that was set by agreement with VASP.", "The gap in r²SCAN is typically 20 to 30% too narrow, by our tests.", "With spin–orbit coupling a gap in r²SCAN is usually too narrow, so it needn't be nearer the real one than the gap without.", "The ground state's values with spin–orbit coupling are our DFT code's without it, plus the changes that VASP finds in r²SCAN, since our DFT code can't add it with our PAW files that hold 4f electrons in the core."], "caution": "Some of these results are doubtful; see the notes after them.", "values": {"conductivity_W_per_m_K": 3.3, "conductivity_by_axis_W_per_m_K": {"a": 4.5, "b": 4.5, "c": 0.81}, "isotopically_pure_conductivity_W_per_m_K": 3.3, "conductivity_in_100_nm_grains_W_per_m_K": 2.7, "conductivity_by_axis_within_one_100_nm_grain_W_per_m_K": {"a": 3.8, "b": 3.8, "c": 0.6}, "frequency_below_which_heat_is_carried_in_100_nm_grains_cm-1": {"50%": 63, "90%": 329}, "percent_of_heat_by_the_lowest_three_branches_in_100_nm_grains": 59, "lattice_thermal_diffusivity_mm2_per_s": 1.4, "isochoric_heat_capacity_MJ_per_m3_K": 2.28, "heat_carriers": {"median_free_path_nm": 18, "median_speed_km_per_s": 2.1, "median_lifetime_ps": 7.9, "percent_of_heat_capacity_that_carries_half_the_heat": 2.1}, "heat_carriers_along_the_best_direction": {"median_speed_km_per_s": 2.0, "median_lifetime_ps": 6.8, "percent_of_heat_capacity_that_carries_half_the_heat": 1.4}, "heat_carriers_along_the_worst_direction": {"median_speed_km_per_s": 1.6, "median_lifetime_ps": 22, "percent_of_heat_capacity_that_carries_half_the_heat": 0.12}, "frequency_below_which_heat_is_carried_cm-1": {"50%": 57, "90%": 313}, "percent_of_heat_by_frequency_cm-1": {"0 to 50": 47, "50 to 100": 30, "100 to 150": 7, "150 to 200": 1, "200 to 250": 1, "250 to 300": 3, "300 to 350": 6, "350 to 400": 3, "over 400": 3}, "percent_of_heat_by_branch": {"1": 19, "2": 27, "3": 20, "4": 3, "5": 3, "6": 2, "7 to 24": 25}, "modes_that_carry_the_most_heat": [{"branch": 2, "at": "q = (1/15, 0, 0)", "equivalent_wavevectors": 4, "frequency_cm-1": 18, "speed_km_per_s": 3.0, "lifetime_ps": 55, "percent_of_heat": 2.9}, {"branch": 3, "at": "q = (1/15, 0, 0)", "equivalent_wavevectors": 4, "frequency_cm-1": 26, "speed_km_per_s": 4.4, "lifetime_ps": 25, "percent_of_heat": 2.8}, {"branch": 1, "at": "q = (1/15, 0, 1/5)", "equivalent_wavevectors": 8, "frequency_cm-1": 20, "speed_km_per_s": 2.0, "lifetime_ps": 46, "percent_of_heat": 2.2}, {"branch": 3, "at": "q = (1/15, 1/15, 1/5)", "equivalent_wavevectors": 8, "frequency_cm-1": 42, "speed_km_per_s": 4.1, "lifetime_ps": 12, "percent_of_heat": 2.1}, {"branch": 3, "at": "q = (1/15, 0, 1/5)", "equivalent_wavevectors": 8, "frequency_cm-1": 30, "speed_km_per_s": 3.4, "lifetime_ps": 14, "percent_of_heat": 1.9}, {"branch": 2, "at": "q = (2/15, 1/15, 1/5)", "equivalent_wavevectors": 16, "frequency_cm-1": 33, "speed_km_per_s": 2.5, "lifetime_ps": 18, "percent_of_heat": 1.9}, {"branch": 3, "at": "q = (1/15, 1/15, 0)", "equivalent_wavevectors": 4, "frequency_cm-1": 40, "speed_km_per_s": 4.5, "lifetime_ps": 16, "percent_of_heat": 1.7}, {"branch": 2, "at": "q = (2/15, 1/15, 0)", "equivalent_wavevectors": 8, "frequency_cm-1": 31, "speed_km_per_s": 2.7, "lifetime_ps": 23, "percent_of_heat": 1.5}], "heat_capacity_weighted_anharmonic_linewidth_percent_of_frequency": 6.3, "cubic_forces_at_classical_thermal_displacements_percent_of_harmonic": 21, "four_phonon_percent_of_heat_carrying_phonons_scattering": 16, "tunnelling_percent_of_conductivity": 10}, "structure": {"cell": {"a": 3.876, "c": 9.256}, "sites": [["Dy", "1a", 0, 0, 0], ["Bi", "2h", 0.5, 0.5, 0.2677], ["O", "4i", 0, 0.5, 0.1485], ["Br", "1b", 0, 0, 0.5]], "relaxed_in": "r²SCAN", "starting_structure": "a measured one from the Crystallography Open Database"}, "ground_state": {"method": "r²SCAN", "program": "our DFT code", "energy_above_hull_meV_per_atom": 0, "magnetic_order_without_4f_moments": "none"}, "notes_on_the_results": {"notes": ["The conductivity would be 26% higher without four-phonon scattering, and unchanged in the relaxation-time approximation.", "Our own correction for the longest sound waves, which phono3py's mesh samples poorly, gives 7% of the conductivity.", "The grains' walls are taken to scatter every phonon. The conductivity in grains includes 0.32 W/(m K) of tunnelling, which was calculated again with the walls' scattering added to the modes' widths. The values by axis within one grain include tunnelling.", "Tunnelling isn't calculated again for the mean values without four-phonon scattering and with one isotope of each element, but is held at 0.31 W/(m K).", "By the fitted force constants, the lowest optical mode at Γ is 59 cm⁻¹, moving the atoms mostly perpendicular to c, with 96% of its kinetic energy on Bi; and the lowest mode of the waves that double the cell, at Z, is 23 cm⁻¹, moving the atoms mostly perpendicular to c, with 67% of its kinetic energy on Bi and 24% on Dy. Under 40 cm⁻¹ the fit can be off by tens of cm⁻¹, and can hide a weak instability. A mode can be low because its atoms are heavy, so these shares needn't show which atom is held most loosely.", "At 600 K its phonons are strongly damped. Heat then also shifts their frequencies, which is left out, and can change the value by a third or more.", "A separate calculation of its harmonic spectrum, by frozen waves, found no imaginary mode at its own wavevectors.", "The remaining notes are on the crystal's structure and ground state.", "The ground state's band edges weren't searched for again with spin–orbit coupling, so its gap with that may be too wide."]}, "run_times": {"this_property": ["Drawing of randomly displaced supercells: 2 s on 4 vCPUs (AMD EPYC).", "Our DFT code, r²SCAN single point, 64 runs: from 13 s (24 atoms, 12 k-points) to 34 s (40 atoms, 2×2×2 k-mesh) on 4 vCPUs (AMD EPYC), summing to 25 min.", "Our DFT code, r²SCAN single point, 30 runs: from 8 s (40 atoms, 10 k-points) to 22 s (40 atoms, 3×3×3 k-mesh) on 16 vCPUs (AMD EPYC), summing to 6.0 min.", "Our DFT code, r²SCAN DFPT permittivity and Born charges with their ground state (8 atoms, 100 k-points, 400-point k-mesh for the field's response in a reduced basis, 1,176-point k-mesh for the sum of the electric susceptibility): 2.1 min on 4 vCPUs (AMD EPYC).", "phono3py and FourPhonon, phonon Boltzmann transport with three-phonon scattering and randomly sampled four-phonon processes, after a fit of force constants to given forces (8 atoms, 1,125 three-phonon q-points): 2.1 min on 16 vCPUs (AMD EPYC).", "Together these used 4.0 vCPU-hours."]}}